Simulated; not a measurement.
{"formula": "BiScS2", "space_group": "C2/c", "property": "plasma frequency and Fermi velocity", "method": {"name": "r²SCAN+rVV10", "program": "The DFT code and BoltzTraP2 26.3.1", "known_error": "In our tests on 28 metals, its plasma frequencies missed the measured ones by 13% in the median and were mostly too high, most of all in the magnets Fe and FeSn, at 1.7 and 2.6 times the measured."}, "notes": ["BoltzTraP2 interpolated the bands from 2461 irreducible k-points. The sums over the Fermi surface are at 300 K, without spin–orbit coupling. The plasma frequency is Drude's, unscreened. All electrons are taken to have one mean free path λ, which isn't calculated. Correlations that make electrons heavier are left out."], "structure": {"cell": {"a": 16.908, "b": 3.656, "c": 6.368, "beta": 97.27}, "sites": [["Bi", "4e", 0, 0.1845, 0.25], ["Sc", "4c", 0.25, 0.25, 0], ["S", "8f", 0.1648, 0.247, 0.304]], "relaxed_in": "r²SCAN+rVV10", "starting_structure": "a calculated one from the Alexandria database"}, "values": {"plasma_frequency_eV": 4.21, "rms_fermi_velocity_1e5_m_per_s": 11.6, "resistivity_times_mean_free_path_1e-16_ohm_m2": 32.5, "lowest_plasma_frequency_eV": 0.76, "highest_plasma_frequency_eV": 5.41, "resistivity_times_mean_free_path_along_best_axis_1e-16_ohm_m2": 20.1, "resistivity_times_mean_free_path_along_worst_axis_1e-16_ohm_m2": 904}, "ground_state": {"method": "r²SCAN+rVV10", "program": "dft", "energy_above_hull_meV_per_atom": 42, "magnetic_order": "none"}, "notes_on_the_results": {"notes": ["The plasma frequency is 5.41 eV along c, 4.82 along b and 0.76 normal to the bc plane, with a root mean square of 4.21.", "The resistivity times λ is 20.1 × 10⁻¹⁶ Ω m² along c, 24.1 along b and 904 normal to the bc plane, with a harmonic mean of 32.5."]}, "run_times": {"this_property": ["r²SCAN+rVV10 single point with band energies, 8 runs (8 atoms, 240 k-points): from 8 s (bands at 320 k-points) to 21 s (bands at 1,231 k-points) on 16 vCPUs (AMD EPYC), summing to 1.8 min.", "BoltzTraP2, band interpolation and Boltzmann transport, 4 runs (8 atoms, 3 bands): from 4 s (313 irreducible k-points) to 21 s (2,461 irreducible k-points) on 4 vCPUs (AMD EPYC), summing to 36 s.", "Together these used 31 vCPU-minutes."]}}